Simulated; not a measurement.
{"formula": "Y3FeAl3Si2", "space_group": "P-62m", "property": "relaxed structure and formation energy", "method": {"name": "r²SCAN", "program": "dft", "known_error": "On magnetic metals in our tests, it missed measured formation enthalpies by 0.08 eV per atom and volumes by 2% on average. Its competing phases and elements may have used any of our builds. Put on one zero, their energies agreed within 0.13 meV per atom in nine of ten, but about one magnetic run in fifty ended in another state."}, "notes": ["A learned potential took the relaxation's first steps, and DFT finished it. No distortion of lower symmetry was looked for, except any that an order of spins or orbitals brings, so the crystal may be unstable against one.", "The hull is built from a list of measured and predicted phases of these elements, in the same method. Most of those were relaxed by a learned potential and then loosely by DFT, which in a few left the potential's cell as it was.", "In our tests the cohesive energies of 22 transition metals missed by 0.4 eV per atom on average, and a compound carries its elements' errors in proportion.", "The formation energy is relative to hcp Y (ferromagnetic in r²SCAN, unlike the real metal; the moments lower that metal by about 40 meV per Y atom), ferromagnetic bcc Fe, fcc Al and diamond Si.", "Our list of phases has no other structure of this formula, so none was compared.", "r²SCAN puts the magnetic metals Cr, Fe and Co too low in energy beside many of their compounds, so one that has been made can seem unstable, most of all where that element is among its competing phases. In our tests, the formation energies of CoSb, Co₂P, Zr₂Co, HfCo₂, FeGe, FeSi and Cr₃Si lay about 0.1 to 0.2 eV per atom above measured ones, but those of Pt's alloys with Cr or Fe (CrPt₃, FePt, FePt₃ and Fe₃Pt) lay about as far below.", "r²SCAN can give a metal moments that are too large, or that the real one lacks, and can choose the wrong order."], "caution": "Some of these results are doubtful; see the notes after them.", "structure": {"cell": {"a": 6.89, "c": 4.185}, "sites": [["Y", "3f", 0.4126, 0, 0], ["Fe", "1a", 0, 0, 0], ["Al", "3g", 0.7705, 0, 0.5], ["Si", "2d", "1/3", "2/3", 0.5]], "relaxed_in": "r²SCAN", "before_relaxation": {"source": "a calculated one from the Alexandria database", "space_group": "P-62m", "cell": {"a": 6.868, "c": 4.191}, "sites": [["Y", "3f", 0.4095, 0, 0], ["Fe", "1a", 0, 0, 0], ["Al", "3g", 0.7721, 0, 0.5], ["Si", "2d", "1/3", "2/3", 0.5]]}}, "values": {"formation_energy_eV_per_atom": -0.653, "energy_above_hull_meV_per_atom": 6, "cohesive_energy_eV_per_atom": 4.78, "band_gap_eV": 0.0, "states_at_fermi_level_per_eV_per_atom": 0.17, "unenhanced_sommerfeld_coefficient_mJ_per_K2_per_mol_of_atoms": 0.41, "density_g_per_cm3": 4.44, "volume_Å3_per_atom": 19.11, "magnetic_order": "antiferromagnetic", "kind_of_order_is_decided_in_this_method": true, "net_moment_μB_per_formula_unit": 0.0, "dimensions_of_bonding": 3, "is_polar": false, "nearest_neighbours_Å": {"Fe–Al": 2.62, "Al–Si": 2.73, "Y–Fe": 2.84}, "neighbours": {"Y": "1 Fe at 2.84 Å, 4 Si at 2.95 Å, 6 Al at 3.23 Å and 4 Y at 3.60 Å", "Fe": "6 Al at 2.62 Å and 3 Y at 2.84 Å", "Al": "2 Fe at 2.62 Å, 2 Si at 2.73 Å, 2 Al at 2.74 Å and 6 Y at 3.23 Å", "Si": "3 Al at 2.73 Å and 6 Y at 2.95 Å"}, "shortest_distances_of_other_pairs_Å": {"Si–Si": 3.98}, "lowest_mixture_of_other_formulas": [{"formula": "YSi", "space_group": "Cmcm", "share_of_atoms": 0.444, "formation_energy_eV_per_atom": -0.9, "structure_is_from": "the Materials Project"}, {"formula": "YFe5Al7", "space_group": "Imm2", "share_of_atoms": 0.289, "formation_energy_eV_per_atom": -0.358, "structure_is_from": "the Materials Project"}, {"formula": "YAl2", "space_group": "Fd-3m", "share_of_atoms": 0.267, "formation_energy_eV_per_atom": -0.581, "structure_is_from": "the Materials Project"}], "energy_above_that_mixture_meV_per_atom": 6}, "notes_on_the_results": {"notes": ["The states at the Fermi level are averaged over about 0.1 eV. Its bands overlap so little that this average may be what gives it most of them, so they and the Sommerfeld coefficient are only rough.", "The relaxed crystal is itself among the listed phases, one from Alexandria.", "Any gap is under 0.05 eV, as the valence and conduction bands touch or nearly do. They are at most 0.01 eV apart."]}, "run_times": {"relaxation_and_ground_state": ["The learned potential PET-OMat, first guess at the structure, which DFT may not use (9 atoms): 11 s on 4 vCPUs (AMD EPYC).", "r²SCAN single point, 11 runs (9 atoms, spin-polarised): from 15 s (200 k-points, light settings) to 2.6 min (360 k-points, light settings) on 4 vCPUs, summing to 12 min.", "r²SCAN relaxation, 3 runs (9 atoms, spin-polarised, 6 steps): from 2.1 min (324 k-points) to 5.7 min (588 k-points) on 4 vCPUs (Intel Xeon 6975P-C), summing to 11 min.", "r²SCAN single point, 5 runs: from 5 s (9 atoms, 225 k-points, light settings) to 83 s (18 atoms, 144 k-points, spin-polarised, light settings) on 4 vCPUs (Intel Xeon), summing to 2.9 min.", "r²SCAN single point, 3 runs (18 atoms, spin-polarised, light settings): from 16 s (162 k-points) to 26 s (144 k-points) on 16 vCPUs, summing to 66 s.", "r²SCAN single point (18 atoms, 384 k-points, spin-polarised): 4 s on one H100 GPU.", "r²SCAN relaxation, 4 runs (spin-polarised): from 25 s (18 atoms, 180 k-points, 5 steps) to 71 s (18 atoms, 96 k-points, 7 steps) on 4 vCPUs, summing to 3.4 min.", "r²SCAN single point with band energies, 3 runs (18 atoms, 384 k-points, spin-polarised): from 35 s (bands at 14 k-points) to 7.8 min (bands at 79 k-points) on 4 vCPUs, summing to 9.0 min.", "r²SCAN single point with band energies (18 atoms, 384 k-points, bands at 202 k-points, spin-polarised): 32 s on 16 vCPUs (AMD EPYC).", "Together these used 3.0 vCPU-hours and 4 s of an H100."]}}